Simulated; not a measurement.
{"fragment": "SiH2N(CH3)2", "formula": "SiC2H8N", "face": "TiSi(210)", "about": "Part of a network of reactions for the thermal atomic layer deposition of TiSi on itself. The slab was cut from the crystal at rev-vdW-DF2's lattice (a = 6.520, b = 3.632, c = 4.994 Å), and is 8.2 Å thick, with its lowest 56% of atoms held and Si outermost. In rev-vdW-DF2 it had the lowest surface energy of 38 endings of 9 low-index faces that aren't polar, each in its smallest cell, at chemical potentials midway between those of the film's equilibria with its two neighbouring solids. In rev-vdW-DF2's tests of this slab with Cl, CO and an adatom, a finer k-mesh than the energies' moved an energy of adsorption by up to 0.005 eV (0.3%), a wider cell (where the site was the same) by 0.006 eV (0.4%), and more held layers by 0.03 eV (1.6%), where the percentages are of those energies' mean size.", "method": "Plane-wave PAW DFT. rev-vdW-DF2 made the structures and vibrations, from starts that learned potentials proposed, and r²SCAN+rVV10, optB88-vdW and RPBE are single points on those structures. optB88-vdW is close kin to rev-vdW-DF2, so their agreement shows little, and RPBE has no dispersion, so it binds large fragments too weakly. A star marks what is adsorbed. Each fragment is alone in its cell on a clean face, where a film that grows is crowded and rough. Energies are electronic, with no zero-point energy unless they say so. The slab is Ti32Si32, with its lowest 36 atoms held, in a cell of 0.97 nm² by 25 Å, with a dipole correction. Its k-mesh is 2×2 shifted for structures and 3×3 shifted for energies, which are extrapolated from a Gaussian smearing of 0.2 eV. Each energy had a search for lower electronic states. rev-vdW-DF2's also tested for a magnet, and the other methods have spin only where it found one. Free molecules and solids were relaxed in rev-vdW-DF2 too, in cells and meshes of their own, and each method has one cutoff for them and the slab. Atoms count as bonded within 1.22 times the sum of their covalent radii plus 0.1 Å, and hollows of different stacking aren't told apart. Wavenumbers are with the slab held still, so by the reduced mass the stretch of a bond to one of its atoms is too low, by up to about half where that atom is much the lighter.", "search": "The learned potential PET-MAD relaxed 112 starts, which were made by docking it at random sites. It then tried 64 changes to the lowest. Another learned potential relaxed 144 more starts. DFT relaxed 5 of the proposed structures.", "known_errors": ["Against 9 binding energies of H, O and small molecules on Ru, Rh and Ir, derived from measurements, the mean absolute error was 0.33 eV (29% of the mean size) in rev-vdW-DF2, 0.49 (43%) in r²SCAN+rVV10, 0.33 (29%) in optB88-vdW and 0.29 (25%) in RPBE. In rev-vdW-DF2, all of them were too strong. RPBE's error is mostly that of NH₃ and two alkanes, which it binds too weakly or not at all. In rev-vdW-DF2, 7 differences between them of over 0.2 eV (0.61 on average) were 25% off, and 100% had the right sign. So rev-vdW-DF2 missed our pass mark (0.2 eV and 25%, with differences under 50% off and 85% right in sign). Trends between faces are barely tested. No measured case had a halogen, a precursor or a large ligand, or was on Mo or a compound.", "A random 75 early fragments were searched again, about three times as hard and from another seed. In rev-vdW-DF2 that found a state over 0.1 eV lower (3% of a mean formation energy) in 6 of them, by at most 0.8 eV. The larger ones among them had had about 50 to 65 starts on PET-MAD, where later ones have 112."], "first_starts_that_became_something_else_on_PET-MAD": {"SiHN(CH3)2* + H*": 3}, "formation_energy_eV": {"reaction": "2 CH4(g) + NH3(g) + SiH4(g) → SiH2N(CH3)2* + 3.5 H2(g)", "rev-vdW-DF2": -0.02, "r²SCAN+rVV10": 0.15, "optB88-vdW": 0.0, "RPBE": 1.61, "range": "1.63 eV, 366% of their mean size (0.17 eV without RPBE)", "signs": "too near zero to tell"}, "in_rev-vdW-DF2": {"bonded": "N to 1 Ti; Si to 1 Si and 2 Ti; H to 1 Ti", "bonds_to_the_slab_Å": {"N5–Ti(s)": [2.28], "Si10–Si(s)": [2.32], "Si10–Ti(s)": [2.67, 2.85], "H11–Ti(s)": [1.98]}, "own_bonds_Å": {"C1–N5": 1.48, "N5–C6": 1.48, "N5–Si10": 1.81, "Si10–H11": 1.57, "Si10–H12": 1.5}, "bader_charge_e": -0.39, "bader_charges_e": {"C1": 0.29, "N5": -1.42, "C6": 0.28, "Si10": 1.67}, "work_function_eV": {"clean": 4.59, "with_it": 3.77}, "d_band_centre_of_the_bonded_atoms_when_clean_eV": 1.05, "largest_move_of_a_slab_atom_Å": 0.21, "wavenumbers_cm-1": "89 102 138 177 185 233 253 286 311 358 423 501 587 611 750 902 1016 1078 1095 1132 1141 1213 1385 1411 1422 1432 1438 1448 1646 2083 2893 2898 2967 2971 3015 3017", "poses_and_their_eV_above_it_on_the_structures_mesh": [["N to 1 Ti; Si to 1 Si and 2 Ti; H to 1 Ti", 0.0], ["N to 1 Ti; Si to 1 Si and 2 Ti; H to 1 Ti", 0.05], ["N to 1 Ti; Si to 2 Ti", 0.23], ["N to 1 Ti; Si to 1 Si and 3 Ti; H to 1 Ti", 0.26], ["N to 1 Ti; Si to 2 Si and 2 Ti; H to 1 Ti", 0.39]], "structure_Å": "C1 0.00 0.00 2.63; H2 -0.47 0.84 2.11; H3 0.20 0.29 3.68; H4 -0.71 -0.84 2.62; N5 1.26 -0.40 1.97; C6 1.91 -1.47 2.76; H7 2.11 -1.12 3.79; H8 2.85 -1.78 2.30; H9 1.24 -2.34 2.80; Si10 2.38 0.97 1.57; H11 1.52 2.22 1.18; H12 3.07 1.37 2.84; Ti(s) 1.26 -0.91 -0.26; Ti(s) 1.90 2.19 -0.76; Si(s) 3.73 0.03 -0.06"}, "run_times": ["a search for a fragment's poses with the learned potential PET-MAD (76 atoms): 444 s on 16 vCPUs (AMD EPYC).", "relaxations with a learned potential, and not DFT (76 atoms): 17 s on one shared H100.", "rev-vdW-DF2 relaxation of a slab, 6 runs (64 to 76 atoms): 52 to 148 s each on 16 vCPUs (AMD EPYC, Intel Xeon).", "rev-vdW-DF2 single point on a slab, with a search for lower electronic states, 3 runs (64 to 76 atoms): 60 to 611 s each on 16 vCPUs (AMD EPYC, Intel Xeon).", "r²SCAN+rVV10 single point on a slab, with a search for lower electronic states, 2 runs (64 to 76 atoms): 228 to 346 s each on 16 vCPUs (AMD EPYC, Intel Xeon).", "optB88-vdW single point on a slab, with a search for lower electronic states, 2 runs (64 to 76 atoms): 72 to 77 s each on 16 vCPUs (Intel Xeon).", "RPBE single point on a slab, with a search for lower electronic states, 2 runs (64 to 76 atoms): 32 to 48 s each on 16 vCPUs (Intel Xeon).", "rev-vdW-DF2 force constants of an adsorbate by finite differences in the DFT code, 2 runs (76 atoms): 298 to 386 s each on 16 vCPUs (AMD EPYC)."]}